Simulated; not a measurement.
{"material": "Sb(0001) on Mo-ended Mo₃Si(110) (A15 structure)", "family": "metal films on silicides and a germanide", "design": {"metal": "Sb(0001)", "substrate": "Mo3Si(110):Mo"}, "interface": "Sb(0001) on Mo-ended Mo₃Si(110) (A15 structure)", "metal_structure": "α-arsenic", "model": "A clean film on a clean face, at 0 K. It is strained to a common cell with at least six of its atoms to a layer, and never to a smaller one or a multiple of that, even where the two lattices match, so it usually meets the face at many different sites. The work of adhesion is the work to part them, or twice the metal's surface energy if that is less. The contact angle follows from it by the Young–Dupré equation.", "method": "r²SCAN+rVV10 with PAW at 450 eV, in the DFT code. The learned potential PET-MAD searched for the face's reconstruction and the film's placing, and DFT relaxed the lowest that it found, with the ceramic's lower half held and the film's outer layers rigid. There is no dipole correction. Each material's crystal and surface energy, and an insulator's band edges, were calculated once beforehand, and aren't among this design's timed runs.", "check_against_measurements": {"summary": "No measurement of wetting was found for these crystals, so the values are unchecked. On insulating oxides and halides, the same method's changes were 0.73 J/m² off, against 0.84 for predicting none.", "properties": {}}, "warnings": ["This face's ending names its highest atoms, or an ionic crystal's highest cation, which needn't make up its whole outer plane.", "To fit the cell, the film is strained by over 7% in one direction, far more than a thick film would hold. The work to part is that strained film's, while the metal's surface energy, which sets the contact angle and caps the work of adhesion, is the unstrained one."], "caution": "Some of these results are doubtful; see the notes after them.", "work_of_adhesion_J_per_m2": 0.6, "work_to_part_J_per_m2": 3.4, "work_to_part_before_sides_relax_J_per_m2": 5.05, "work_to_part_by_PET_MAD_J_per_m2": 3.05, "given_back_as_sides_relax_J_per_m2": {"film": 1.43, "ceramic": 0.22}, "contact_angle_degrees": 0, "metal_surface_energy_J_per_m2": 0.3, "ceramic_surface_energy_mean_of_both_faces_J_per_m2": 3.19, "first_layer_above_highest_ceramic_atom_angstrom": 0.97, "first_layer_to_nearest_ceramic_atom": {"Sb–Mo": {"least_angstrom": 2.73, "mean_angstrom": 2.76, "film_atoms": 8, "film_atoms_near_the_least": 8, "near_means_within_angstrom": 0.35}, "Sb–Si": {"least_angstrom": 4.33, "mean_angstrom": 4.36, "film_atoms": 8, "film_atoms_near_the_least": 8, "near_means_within_angstrom": 0.35}}, "in_the_top_angstrom_of_a_cell_of_the_bare_face": "4 Mo", "area_angstrom2": 134.4, "film_principal_strains": [0.0835, -0.0441], "angle_as_laid_between_film_shortest_in_plane_bond_and_face_shortest_repeat_degrees": 11.4, "k_mesh": [3, 2, 1], "crystals": ["Mo₃Si is indexed in Pm-3n, with a = 4.874 Å, as DFT relaxed it. It started from the Crystallography Open Database's entry 1539541, which PET-MAD relaxed first.", "Sb is indexed in R-3m, with a = 4.328 Å, c = 11.344 Å, as DFT relaxed it. It started from the Crystallography Open Database's entry 9009655, which PET-MAD relaxed first."], "structure_relaxed_by_PET_MAD": {"cell_angstrom": [[6.893, -4.874, 0.0], [6.893, 14.622, 0.0], [0.0, 0.0, 31.452]], "elements": ["Mo", "Mo", "Mo", "Mo", "Mo", "Mo", "Mo", "Mo", "Mo", "Mo", "Mo", "Mo", "Mo", "Mo", "Mo", "Mo", "Mo", "Mo", "Mo", "Mo", "Mo", "Mo", "Mo", "Mo", "Si", "Si", "Si", "Si", "Si", "Si", "Si", "Si", "Mo", "Mo", "Mo", "Mo", "Mo", "Mo", "Mo", "Mo", "Mo", "Mo", "Mo", "Mo", "Mo", "Mo", "Mo", "Mo", "Mo", "Mo", "Mo", "Mo", "Mo", "Mo", "Mo", "Mo", "Si", "Si", "Si", "Si", "Si", "Si", "Si", "Si", "Mo", "Mo", "Mo", "Mo", "Mo", "Mo", "Mo", "Mo", "Mo", "Mo", "Mo", "Mo", "Mo", "Mo", "Mo", "Mo", "Mo", "Mo", "Mo", "Mo", "Mo", "Mo", "Mo", "Mo", "Si", "Si", "Si", "Si", "Si", "Si", "Si", "Si", "Sb", "Sb", "Sb", "Sb", "Sb", "Sb", "Sb", "Sb", "Sb", "Sb", "Sb", "Sb", "Sb", "Sb", "Sb", "Sb", "Sb", "Sb", "Sb", "Sb", "Sb", "Sb", "Sb", "Sb", "Sb", "Sb", "Sb", "Sb", "Sb", "Sb", "Sb", "Sb", "Sb", "Sb", "Sb", "Sb", "Sb", "Sb", "Sb", "Sb", "Sb", "Sb", "Sb", "Sb", "Sb", "Sb", "Sb", "Sb"], "positions_angstrom": [[4.144, 7.299, 14.839], [4.172, 2.426, 14.858], [11.02, 7.32, 14.843], [4.158, -2.433, 14.843], [6.172, 9.754, 14.837], [6.213, 4.878, 14.827], [13.066, 9.744, 14.874], [6.203, -0.014, 14.848], [8.617, 3.65, 13.78], [8.622, -1.224, 13.773], [8.617, 8.526, 13.766], [8.612, 13.4, 13.762], [8.621, 1.214, 13.794], [1.729, 1.215, 13.766], [8.615, 6.086, 13.786], [8.609, 10.963, 13.768], [5.977, 7.305, 13.112], [5.987, 2.43, 13.113], [5.971, 12.19, 13.116], [5.982, -2.439, 13.115], [11.246, 4.875, 13.107], [4.363, 4.872, 13.114], [11.253, 9.746, 13.121], [4.372, -0.006, 13.113], [6.863, 9.749, 12.189], [6.87, 4.875, 12.187], [13.754, 9.751, 12.196], [6.873, 0.003, 12.192], [3.473, 7.308, 12.191], [3.482, 2.437, 12.194], [10.364, 7.308, 12.188], [3.476, -2.439, 12.19], [7.746, 2.436, 11.321], [7.745, -2.435, 11.318], [7.744, 7.309, 11.32], [7.741, 12.186, 11.319], [9.487, 4.87, 11.317], [2.596, 4.873, 11.324], [9.489, 9.745, 11.317], [2.596, -0.002, 11.32], [5.17, 8.528, 10.477], [5.172, 3.654, 10.478], [12.062, 8.529, 10.479], [5.172, -1.22, 10.479], [5.17, 6.091, 10.479], [5.172, 1.217, 10.479], [5.171, 10.966, 10.478], [5.171, -3.656, 10.479], [9.478, 2.437, 9.588], [2.585, 2.437, 9.588], [9.478, 7.311, 9.588], [9.478, 12.185, 9.588], [7.755, 4.874, 9.588], [7.755, 0.0, 9.588], [7.755, 9.748, 9.588], [0.862, 0.0, 9.588], [10.339, 4.874, 8.712], [3.446, 4.874, 8.712], [10.339, 9.748, 8.712], [3.446, 0.0, 8.712], [6.894, 2.437, 8.712], [6.894, -2.437, 8.712], [6.894, 7.311, 8.712], [6.894, 12.185, 8.712], [4.4, 7.311, 7.866], [4.4, 2.437, 7.866], [11.294, 7.311, 7.866], [4.4, -2.437, 7.866], [5.939, 9.748, 7.866], [5.939, 4.874, 7.866], [12.832, 9.748, 7.866], [5.939, 0.0, 7.866], [8.616, 3.656, 7.016], [1.723, 3.656, 7.016], [8.616, 8.53, 7.016], [1.723, -1.219, 7.016], [8.616, 1.218, 7.016], [1.724, 1.218, 7.016], [8.616, 6.092, 7.016], [8.616, 10.967, 7.016], [6.116, 7.31, 6.063], [6.116, 2.436, 6.063], [6.116, 12.185, 6.063], [6.116, -2.438, 6.063], [11.116, 4.874, 6.063], [4.223, 4.874, 6.063], [11.116, 9.748, 6.063], [4.223, -0.0, 6.063], [6.809, 9.748, 5.5], [6.809, 4.874, 5.5], [13.702, 9.748, 5.5], [6.809, -0.001, 5.5], [3.53, 7.311, 5.5], [3.53, 2.437, 5.5], [10.423, 7.311, 5.5], [3.53, -2.437, 5.5], [7.03, 2.446, 15.84], [10.172, -0.062, 15.862], [10.203, 4.85, 15.833], [13.993, 7.339, 15.837], [13.995, 12.168, 15.82], [13.961, 2.499, 15.848], [17.019, 4.888, 15.829], [17.011, 9.711, 15.818], [6.414, 5.262, 17.709], [10.932, 1.995, 17.762], [13.198, 5.36, 17.768], [12.925, 9.777, 17.89], [6.1, -0.116, 17.821], [11.076, 7.383, 17.793], [18.016, 7.246, 17.833], [10.869, -2.974, 17.802], [4.131, -0.634, 20.66], [7.577, -3.071, 20.66], [8.439, 1.194, 20.66], [9.3, 5.458, 20.66], [10.162, 9.723, 20.66], [11.885, -1.244, 20.66], [12.747, 3.021, 20.66], [13.609, 7.286, 20.66], [5.854, 1.397, 22.171], [9.3, -1.04, 22.171], [10.162, 3.224, 22.171], [11.024, 7.489, 22.171], [11.885, 11.754, 22.171], [13.609, 0.787, 22.171], [14.47, 5.052, 22.171], [15.332, 9.317, 22.171], [7.577, 3.428, 24.442], [11.024, 0.99, 24.442], [11.885, 5.255, 24.442], [12.747, 9.52, 24.442], [6.716, -0.837, 24.442], [8.439, 7.692, 24.442], [16.194, 7.083, 24.442], [10.162, -3.274, 24.442], [4.131, -0.634, 25.952], [7.577, -3.071, 25.952], [8.439, 1.194, 25.952], [9.3, 5.458, 25.952], [10.162, 9.723, 25.952], [11.885, -1.244, 25.952], [12.747, 3.021, 25.952], [13.609, 7.286, 25.952]]}, "structure_relaxed_by_DFT": {"cell_angstrom": [[6.893, -4.874, 0.0], [6.893, 14.622, 0.0], [0.0, 0.0, 31.452]], "elements": ["Mo", "Mo", "Mo", "Mo", "Mo", "Mo", "Mo", "Mo", "Mo", "Mo", "Mo", "Mo", "Mo", "Mo", "Mo", "Mo", "Mo", "Mo", "Mo", "Mo", "Mo", "Mo", "Mo", "Mo", "Si", "Si", "Si", "Si", "Si", "Si", "Si", "Si", "Mo", "Mo", "Mo", "Mo", "Mo", "Mo", "Mo", "Mo", "Mo", "Mo", "Mo", "Mo", "Mo", "Mo", "Mo", "Mo", "Mo", "Mo", "Mo", "Mo", "Mo", "Mo", "Mo", "Mo", "Si", "Si", "Si", "Si", "Si", "Si", "Si", "Si", "Mo", "Mo", "Mo", "Mo", "Mo", "Mo", "Mo", "Mo", "Mo", "Mo", "Mo", "Mo", "Mo", "Mo", "Mo", "Mo", "Mo", "Mo", "Mo", "Mo", "Mo", "Mo", "Mo", "Mo", "Si", "Si", "Si", "Si", "Si", "Si", "Si", "Si", "Sb", "Sb", "Sb", "Sb", "Sb", "Sb", "Sb", "Sb", "Sb", "Sb", "Sb", "Sb", "Sb", "Sb", "Sb", "Sb", "Sb", "Sb", "Sb", "Sb", "Sb", "Sb", "Sb", "Sb", "Sb", "Sb", "Sb", "Sb", "Sb", "Sb", "Sb", "Sb", "Sb", "Sb", "Sb", "Sb", "Sb", "Sb", "Sb", "Sb", "Sb", "Sb", "Sb", "Sb", "Sb", "Sb", "Sb", "Sb"], "positions_angstrom": [[4.205, 7.294, 14.797], [4.201, 2.425, 14.816], [11.063, 7.309, 14.787], [4.202, -2.43, 14.79], [6.152, 9.73, 14.793], [6.172, 4.851, 14.772], [13.015, 9.734, 14.826], [6.147, -0.018, 14.785], [8.615, 3.642, 13.756], [8.632, -1.225, 13.747], [8.603, 8.516, 13.748], [8.616, 13.397, 13.743], [8.632, 1.208, 13.774], [1.736, 1.211, 13.734], [8.612, 6.081, 13.758], [8.604, 10.96, 13.728], [5.983, 7.301, 13.064], [6.005, 2.428, 13.091], [5.979, 12.178, 13.072], [6.0, -2.442, 13.08], [11.23, 4.86, 13.089], [4.358, 4.862, 13.067], [11.233, 9.742, 13.086], [4.357, -0.009, 13.065], [6.85, 9.739, 12.164], [6.866, 4.867, 12.164], [13.742, 9.74, 12.178], [6.868, -0.003, 12.176], [3.475, 7.303, 12.173], [3.495, 2.435, 12.17], [10.369, 7.304, 12.168], [3.488, -2.437, 12.172], [7.745, 2.43, 11.29], [7.746, -2.44, 11.281], [7.745, 7.306, 11.282], [7.745, 12.184, 11.279], [9.49, 4.872, 11.287], [2.596, 4.873, 11.285], [9.489, 9.743, 11.281], [2.595, -0.004, 11.28], [5.167, 8.527, 10.454], [5.174, 3.649, 10.454], [12.061, 8.529, 10.456], [5.174, -1.224, 10.458], [5.169, 6.089, 10.468], [5.172, 1.212, 10.465], [5.17, 10.966, 10.465], [5.17, -3.658, 10.462], [9.478, 2.437, 9.588], [2.585, 2.437, 9.588], [9.478, 7.311, 9.588], [9.478, 12.185, 9.588], [7.755, 4.874, 9.588], [7.755, 0.0, 9.588], [7.755, 9.748, 9.588], [0.862, 0.0, 9.588], [10.339, 4.874, 8.712], [3.446, 4.874, 8.712], [10.339, 9.748, 8.712], [3.446, 0.0, 8.712], [6.894, 2.437, 8.712], [6.894, -2.437, 8.712], [6.894, 7.311, 8.712], [6.894, 12.185, 8.712], [4.4, 7.311, 7.866], [4.4, 2.437, 7.866], [11.294, 7.311, 7.866], [4.4, -2.437, 7.866], [5.939, 9.748, 7.866], [5.939, 4.874, 7.866], [12.832, 9.748, 7.866], [5.939, 0.0, 7.866], [8.616, 3.656, 7.016], [1.723, 3.656, 7.016], [8.616, 8.53, 7.016], [1.723, -1.219, 7.016], [8.616, 1.218, 7.016], [1.724, 1.218, 7.016], [8.616, 6.092, 7.016], [8.616, 10.967, 7.016], [6.116, 7.31, 6.063], [6.116, 2.436, 6.063], [6.116, 12.185, 6.063], [6.116, -2.438, 6.063], [11.116, 4.874, 6.063], [4.223, 4.874, 6.063], [11.116, 9.748, 6.063], [4.223, 0.0, 6.063], [6.809, 9.748, 5.5], [6.809, 4.874, 5.5], [13.702, 9.748, 5.5], [6.809, -0.001, 5.5], [3.53, 7.311, 5.5], [3.53, 2.437, 5.5], [10.423, 7.311, 5.5], [3.53, -2.437, 5.5], [7.02, 2.429, 15.835], [10.206, -0.058, 15.804], [10.22, 4.837, 15.819], [13.965, 7.322, 15.763], [13.958, 12.159, 15.772], [13.928, 2.453, 15.796], [17.049, 4.888, 15.782], [17.043, 9.726, 15.775], [6.49, 5.258, 17.696], [10.934, 1.864, 17.79], [13.226, 5.368, 17.721], [12.875, 9.743, 17.827], [6.186, -0.096, 17.769], [11.064, 7.353, 17.707], [18.108, 7.288, 17.733], [10.947, -2.978, 17.781], [4.096, -0.514, 20.296], [7.543, -2.951, 20.296], [8.404, 1.313, 20.296], [9.266, 5.578, 20.296], [10.128, 9.843, 20.296], [11.851, -1.124, 20.296], [12.712, 3.141, 20.296], [13.574, 7.406, 20.296], [5.819, 1.516, 21.806], [9.266, -0.921, 21.806], [10.128, 3.344, 21.806], [10.989, 7.609, 21.806], [11.851, 11.874, 21.806], [13.574, 0.907, 21.806], [14.436, 5.172, 21.806], [15.297, 9.437, 21.806], [7.543, 3.547, 24.077], [10.989, 1.11, 24.077], [11.851, 5.375, 24.077], [12.712, 9.64, 24.077], [6.681, -0.718, 24.077], [8.404, 7.812, 24.077], [16.159, 7.203, 24.077], [10.128, -3.154, 24.077], [4.096, -0.514, 25.587], [7.543, -2.951, 25.587], [8.404, 1.313, 25.587], [9.266, 5.578, 25.587], [10.128, 9.843, 25.587], [11.851, -1.124, 25.587], [12.712, 3.141, 25.587], [13.574, 7.406, 25.587]]}, "work_of_adhesion_is_capped": "The calculated work to part is larger than the metal's own work of cohesion, so the work of adhesion is the latter. The work to part is the interface's, and a margin of under about 0.1 J/m² doesn't settle which would break first.", "notes_on_the_results": {"warnings": ["The first layer's atoms have moved sideways against one another by 1.2 Å in rms, so that layer has turned or rearranged under the rest of the film, and the results are for that structure. In PET-MAD this placing takes 3.05 J/m² to part, against a median of 3.04 for all 16.", "The ceramic's top, from which the height is taken, is at its highest Mo, and 0.20 Å above the bare face's. Of the atoms in its outer 1 Å, 8 of 16 Mo have risen by 0.15 to 0.21 Å. The rest have kept their heights within 0.1 Å.", "Relaxed from where they part, the two sides would give 3.45 J/m². The work to part is less, since a side lies lower when it's relaxed as it was first made."]}, "run_times": ["search of a film's placings with PET-MAD (144 atoms): 289 s on 16 vCPUs (AMD EPYC).", "r²SCAN+rVV10 relaxation of a slab, 6 runs (48 to 144 atoms): 51 to 1,439 s each on 16 vCPUs (AMD EPYC, Intel Xeon)."]}